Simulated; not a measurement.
{"formula": "Mg8IrBi2", "space_group": "C2/m", "property": "Mössbauer parameters", "of": {"nucleus": "193Ir"}, "method": {"name": "r²SCAN", "program": "dft", "known_error": "These runs use's own PAW data, which differ from the ground state's."}, "notes": ["Spin–orbit coupling is left out, which can move the gradients at and beside Ir and Bi. In our tests it moved some heavy elements' by next to nothing, and Bi's in Bi₂Se₃ by over half."], "structure": {"cell": {"a": 16.645, "b": 4.703, "c": 6.994, "beta": 113.9}, "sites": [["Mg", "4i", 0.0822, 0, 0.4082], ["Mg", "4i", 0.1431, 0, 0.9272], ["Mg", "4i", 0.3326, 0, 0.7614], ["Mg", "4i", 0.4781, 0, 0.1792], ["Ir", "2a", 0, 0, 0], ["Bi", "4i", 0.3173, 0, 0.3163]], "relaxed_in": "r²SCAN", "starting_structure": "a calculated one from the Alexandria database"}, "values": {"sites": {"Ir": {"isomer_shift_mm_per_s": 0.4, "quadrupole_splitting_mm_per_s": 1.15, "Vzz_1e21_V_per_m2": 7.23, "asymmetry": 0.45, "Vzz_axis": "at 41° to its shortest bond (to Mg)"}}}, "ground_state": {"method": "r²SCAN", "program": "dft", "energy_above_hull_meV_per_atom": 88, "magnetic_order": "none"}, "notes_on_the_results": {"notes": ["The parameters are for atoms at rest. Velocities are for the γ ray of 73 keV. The splitting has the sign of eQVzz, for the ground level's tabulated quadrupole moment Q of +751 mb (Stone, IAEA, INDC(NDS)-0833, 2021).", "By Löwdin's projections in the DFT code, Ir's d orbitals hold 8.77 electrons, and dxy + dx²−y² − (dxz + dyz)/2 − dz² is 0.00, with z along the axis of Vzz. These counts move charge from anions to cations, so they compare only between sites with like neighbours, and to about 0.03 electron. A positive imbalance makes Vzz more positive, but uneven p orbitals, which aren't counted, often outweigh it.", "The isomer shift is against Ir metal, from the density at the nucleus by a straight line that is fitted to the measured shifts of 7 sites. So few sites make the known error itself unsure, and five of them are complex ions, which we calculated in salts of our own choice."]}, "run_times": {"this_property": ["r²SCAN single point with electric field gradients (11 atoms, 972 k-points): 2.3 min on 4 vCPUs (Intel Xeon).", "r²SCAN single point with electric field gradients on a coarser k-mesh as a check (11 atoms, 384 k-points): 25 s on 4 vCPUs (Intel Xeon).", "r²SCAN single point (11 atoms, 384 k-points): 12 s on 16 vCPUs (AMD EPYC).", "Together these used 14 vCPU-minutes."]}}